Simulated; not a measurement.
{"series": "Cu adatoms on Ru(0001), with a solute in a quarter of its top layer", "what_changes": "the solute", "about": "These values are gathered from the members' own records, and the series may have further members that aren't given here. A pair of members is compared in the methods that have both. The methods disagree on it if two put it in opposite orders, each by more than any stated margin, and it's otherwise too close to tell if one is within that margin. Signs are counted likewise. A percentage is null where the mean size is within the margin. Agreement between methods doesn't show that they're right.", "quantities": [{"quantity": "barrier for hopping, in the easiest direction, in eV", "methods_and_checks": [{"for": ["none"], "about": "Plane-wave PAW in the DFT code. Sites and paths were searched on a learned potential that was corrected to each member's first method, and were converged in every semilocal one, while any hybrid's values are single points. A barrier for hopping is the highest saddle on the lowest route that was found from the adatom's lowest site to a copy of it, less that site's energy. On flat faces, mostly of metals, r²SCAN+rVV10's barriers have a median error of 26% against 87 measurements, which misses our mark of 20%."}, {"for": ["Mg", "Al", "Si", "Ti", "Cr", "Mn", "Co", "Ni", "Cu", "Zn", "Ga", "Ge", "Zr", "Mo", "Pd", "Ag", "In", "Sn", "Sb", "Ta", "W", "Ir", "Pt", "Au", "Pb", "Bi"], "about": "Plane-wave PAW in the DFT code. Sites and paths were searched on a learned potential that was corrected to each member's first method, and were converged in every semilocal one, while any hybrid's values are single points. A barrier for hopping is the highest saddle on the lowest route that was found from the adatom's lowest site to a copy of it, less that site's energy. On flat faces, mostly of metals, r²SCAN+rVV10's barriers have a median error of 26% against 87 measurements, which misses our mark of 20%. No strained, capped, alloyed or partly covered metal was among them."}], "members": [{"member": "none", "note": "Its own record lists a doubt.", "r²SCAN+rVV10": 0.125, "PBEsol": 0.128, "RPBE": 0.101}, {"member": "Mg", "note": "Its own record lists a doubt.", "PBEsol": 0.68, "r²SCAN+rVV10": 0.661, "RPBE": 0.546}, {"member": "Al", "note": "Its own record lists a doubt.", "PBEsol": 0.325, "r²SCAN+rVV10": 0.314, "RPBE": 0.251}, {"member": "Si", "note": "Its own record lists a doubt.", "PBEsol": 0.197, "r²SCAN+rVV10": 0.173, "RPBE": 0.153}, {"member": "Ti", "r²SCAN+rVV10": 0.417, "PBEsol": 0.424, "RPBE": 0.344}, {"member": "Cr", "PBEsol": 0.151, "r²SCAN+rVV10": 0.295, "RPBE": 0.173}, {"member": "Mn", "PBEsol": 0.182, "r²SCAN+rVV10": 0.354, "RPBE": 0.245}, {"member": "Co", "PBEsol": 0.199, "r²SCAN+rVV10": 0.129, "RPBE": 0.107}, {"member": "Ni", "note": "Its own record lists a doubt.", "r²SCAN+rVV10": 0.157, "PBEsol": 0.149, "RPBE": 0.096}, {"member": "Cu", "note": "Its own record lists a doubt.", "r²SCAN+rVV10": 0.183, "PBEsol": 0.228, "RPBE": 0.225}, {"member": "Zn", "note": "Its own record lists a doubt.", "PBEsol": 0.352, "r²SCAN+rVV10": 0.309, "RPBE": 0.326}, {"member": "Ga", "note": "Its own record lists a doubt.", "PBEsol": 0.334, "r²SCAN+rVV10": 0.323, "RPBE": 0.304}, {"member": "Ge", "note": "Its own record lists a doubt.", "PBEsol": 0.249, "r²SCAN+rVV10": 0.317, "RPBE": 0.258}, {"member": "Zr", "r²SCAN+rVV10": 0.694, "PBEsol": 0.696, "RPBE": 0.556}, {"member": "Mo", "r²SCAN+rVV10": 0.233, "PBEsol": 0.234, "RPBE": 0.182}, {"member": "Pd", "r²SCAN+rVV10": 0.314, "PBEsol": 0.322, "RPBE": 0.284}, {"member": "Ag", "note": "Its own record lists a doubt.", "PBEsol": 0.484, "r²SCAN+rVV10": 0.457, "RPBE": 0.43}, {"member": "In", "note": "Its own record lists a doubt.", "PBEsol": 0.634, "r²SCAN+rVV10": 0.604, "RPBE": 0.536}, {"member": "Sn", "note": "Its own record lists a doubt.", "PBEsol": 0.6, "r²SCAN+rVV10": 0.578, "RPBE": 0.515}, {"member": "Sb", "note": "Its own record lists a doubt.", "PBEsol": 0.58, "r²SCAN+rVV10": 0.571, "RPBE": 0.493}, {"member": "Ta", "r²SCAN+rVV10": 0.344, "PBEsol": 0.358, "RPBE": 0.272}, {"member": "W", "r²SCAN+rVV10": 0.159, "PBEsol": 0.163, "RPBE": 0.128}, {"member": "Ir", "note": "Its own record lists a doubt.", "r²SCAN+rVV10": 0.165, "PBEsol": 0.16, "RPBE": 0.137}, {"member": "Pt", "note": "Its own record lists a doubt.", "r²SCAN+rVV10": 0.19, "PBEsol": 0.207, "RPBE": 0.172}, {"member": "Au", "note": "Its own record lists a doubt.", "r²SCAN+rVV10": 0.358, "PBEsol": 0.381, "RPBE": 0.337}, {"member": "Pb", "note": "Its own record lists a doubt.", "PBEsol": 0.639, "r²SCAN+rVV10": 0.641, "RPBE": 0.527}, {"member": "Bi", "note": "Its own record lists a doubt.", "PBEsol": 0.663, "r²SCAN+rVV10": 0.655, "RPBE": 0.551}], "agreement": {"margin": 0.02, "all methods": {"on_each_member's_sign": {"agree": 27, "disagree": 0}, "on_each_pair's_order": {"agree": 278, "disagree": 19, "too_close_to_tell": 54}}, "PBEsol against r²SCAN+rVV10": {"on_each_member's_sign": {"agree": 27, "disagree": 0}, "on_each_pair's_order": {"agree": 291, "disagree": 16, "too_close_to_tell": 44}, "mean_difference": -3.7e-05, "mean_absolute_difference_as_percent_of_the_mean_size": 8.2, "mean_absolute_difference_in_changes_between_members_as_percent_of_their_mean_size": 21.5}, "RPBE against r²SCAN+rVV10": {"on_each_member's_sign": {"agree": 27, "disagree": 0}, "on_each_pair's_order": {"agree": 292, "disagree": 7, "too_close_to_tell": 52}, "mean_difference": -0.0545, "mean_absolute_difference_as_percent_of_the_mean_size": 16.3, "mean_absolute_difference_in_changes_between_members_as_percent_of_their_mean_size": 23.6}}}, {"quantity": "adsorption energy, in eV", "methods_and_checks": ["Plane-wave PAW in the DFT code. Sites and paths were searched on a learned potential that was corrected to each member's first method, and were converged in every semilocal one, while any hybrid's values are single points. An adsorption energy is from the clean slab and the free atom, and is negative where the atom binds. Against 26 measured adsorption energies of metal atoms, nearly all on metals, r²SCAN+rVV10's median error is 26% (0.53 eV; always guessing the measured median gives 15%), and it binds too strongly in 21. That misses our mark of 10%."], "members": [{"member": "none", "note": "Its own record lists a doubt.", "r²SCAN+rVV10": -3.644, "PBEsol": -3.622, "RPBE": -2.788}, {"member": "Mg", "note": "Its own record lists a doubt.", "PBEsol": -3.765, "r²SCAN+rVV10": -3.778, "RPBE": -2.953}, {"member": "Al", "note": "Its own record lists a doubt.", "PBEsol": -3.554, "r²SCAN+rVV10": -3.552, "RPBE": -2.749}, {"member": "Si", "note": "Its own record lists a doubt.", "PBEsol": -3.407, "r²SCAN+rVV10": -3.349, "RPBE": -2.607}, {"member": "Ti", "r²SCAN+rVV10": -3.863, "PBEsol": -3.828, "RPBE": -3.0}, {"member": "Cr", "PBEsol": -3.679, "r²SCAN+rVV10": -3.673, "RPBE": -2.834}, {"member": "Mn", "PBEsol": -3.634, "r²SCAN+rVV10": -3.669, "RPBE": -2.825}, {"member": "Co", "PBEsol": -3.613, "r²SCAN+rVV10": -3.57, "RPBE": -2.743}, {"member": "Ni", "note": "Its own record lists a doubt.", "r²SCAN+rVV10": -3.56, "PBEsol": -3.541, "RPBE": -2.695}, {"member": "Cu", "note": "Its own record lists a doubt.", "r²SCAN+rVV10": -3.55, "PBEsol": -3.558, "RPBE": -2.735}, {"member": "Zn", "note": "Its own record lists a doubt.", "PBEsol": -3.556, "r²SCAN+rVV10": -3.532, "RPBE": -2.757}, {"member": "Ga", "note": "Its own record lists a doubt.", "PBEsol": -3.449, "r²SCAN+rVV10": -3.434, "RPBE": -2.644}, {"member": "Ge", "note": "Its own record lists a doubt.", "PBEsol": -3.322, "r²SCAN+rVV10": -3.3, "RPBE": -2.529}, {"member": "Zr", "r²SCAN+rVV10": -3.991, "PBEsol": -3.955, "RPBE": -3.119}, {"member": "Mo", "r²SCAN+rVV10": -3.758, "PBEsol": -3.731, "RPBE": -2.894}, {"member": "Pd", "r²SCAN+rVV10": -3.591, "PBEsol": -3.581, "RPBE": -2.742}, {"member": "Ag", "note": "Its own record lists a doubt.", "PBEsol": -3.621, "r²SCAN+rVV10": -3.626, "RPBE": -2.808}, {"member": "In", "note": "Its own record lists a doubt.", "PBEsol": -3.538, "r²SCAN+rVV10": -3.527, "RPBE": -2.694}, {"member": "Sn", "note": "Its own record lists a doubt.", "PBEsol": -3.384, "r²SCAN+rVV10": -3.347, "RPBE": -2.57}, {"member": "Sb", "note": "Its own record lists a doubt.", "PBEsol": -3.256, "r²SCAN+rVV10": -3.21, "RPBE": -2.439}, {"member": "Ta", "r²SCAN+rVV10": -3.897, "PBEsol": -3.862, "RPBE": -3.018}, {"member": "W", "r²SCAN+rVV10": -3.771, "PBEsol": -3.733, "RPBE": -2.913}, {"member": "Ir", "note": "Its own record lists a doubt.", "r²SCAN+rVV10": -3.638, "PBEsol": -3.602, "RPBE": -2.772}, {"member": "Pt", "note": "Its own record lists a doubt.", "r²SCAN+rVV10": -3.539, "PBEsol": -3.527, "RPBE": -2.69}, {"member": "Au", "note": "Its own record lists a doubt.", "r²SCAN+rVV10": -3.524, "PBEsol": -3.521, "RPBE": -2.699}, {"member": "Pb", "note": "Its own record lists a doubt.", "PBEsol": -3.324, "r²SCAN+rVV10": -3.301, "RPBE": -2.497}, {"member": "Bi", "note": "Its own record lists a doubt.", "PBEsol": -3.311, "r²SCAN+rVV10": -3.242, "RPBE": -2.447}], "agreement": {"margin": 0.02, "all methods": {"on_each_member's_sign": {"agree": 27, "disagree": 0}, "on_each_pair's_order": {"agree": 305, "disagree": 2, "too_close_to_tell": 44}}, "PBEsol against r²SCAN+rVV10": {"on_each_member's_sign": {"agree": 27, "disagree": 0}, "on_each_pair's_order": {"agree": 312, "disagree": 1, "too_close_to_tell": 38}, "mean_difference": -0.00141, "mean_absolute_difference_as_percent_of_the_mean_size": 0.7, "mean_absolute_difference_in_changes_between_members_as_percent_of_their_mean_size": 15.8}, "RPBE against r²SCAN+rVV10": {"on_each_member's_sign": {"agree": 27, "disagree": 0}, "on_each_pair's_order": {"agree": 313, "disagree": 1, "too_close_to_tell": 37}, "mean_difference": 0.825, "mean_absolute_difference_as_percent_of_the_mean_size": 23.1, "mean_absolute_difference_in_changes_between_members_as_percent_of_their_mean_size": 18.9}}}, {"quantity": "barrier for exchange with a surface atom, in eV", "methods_and_checks": ["Plane-wave PAW in the DFT code. Sites and paths were searched on a learned potential that was corrected to each member's first method, and were converged in every semilocal one, while any hybrid's values are single points. In an exchange the adatom takes a surface atom's place, and that atom becomes the adatom. On flat faces, mostly of metals, r²SCAN+rVV10's barriers have a median error of 26% against 87 measurements, which misses our mark of 20%. No strained, capped, alloyed or partly covered metal was among them."], "members": [{"member": "Sb", "note": "Its own record lists a doubt.", "PBEsol": 1.05, "r²SCAN+rVV10": 0.908, "RPBE": 0.812}, {"member": "Pb", "note": "Its own record lists a doubt.", "PBEsol": 1.164, "r²SCAN+rVV10": 1.174, "RPBE": 0.961}, {"member": "Bi", "note": "Its own record lists a doubt.", "PBEsol": 0.814, "r²SCAN+rVV10": 0.703, "RPBE": 0.641}], "agreement": {"margin": 0.02, "all methods": {"on_each_member's_sign": {"agree": 3, "disagree": 0}, "on_each_pair's_order": {"agree": 3, "disagree": 0}}, "r²SCAN+rVV10 against PBEsol": {"on_each_member's_sign": {"agree": 3, "disagree": 0}, "on_each_pair's_order": {"agree": 3, "disagree": 0}, "mean_difference": -0.081, "mean_absolute_difference_as_percent_of_the_mean_size": 8.7, "mean_absolute_difference_in_changes_between_members_as_percent_of_their_mean_size": 43.4}, "RPBE against PBEsol": {"on_each_member's_sign": {"agree": 3, "disagree": 0}, "on_each_pair's_order": {"agree": 3, "disagree": 0}, "mean_difference": -0.205, "mean_absolute_difference_as_percent_of_the_mean_size": 20.3, "mean_absolute_difference_in_changes_between_members_as_percent_of_their_mean_size": 18.6}}}]}